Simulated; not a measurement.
{"formula": "Hf3NiPt2GaAl2", "space_group": "Amm2", "property": "plasma frequency and Fermi velocity", "method": {"name": "r²SCAN", "program": "The DFT code and BoltzTraP2 26.3.1", "known_error": "In our tests on 28 metals, its plasma frequencies missed the measured ones by 13% in the median and were mostly too high, most of all in the magnets Fe and FeSn, at 1.7 and 2.6 times the measured."}, "notes": ["BoltzTraP2 interpolated the bands from 580 irreducible k-points. The sums over the Fermi surface are at 300 K, without spin–orbit coupling. The plasma frequency is Drude's, unscreened. All electrons are taken to have one mean free path λ, which isn't calculated. Correlations that make electrons heavier are left out."], "caution": "Some of these results are doubtful; see the notes after them.", "values": {"plasma_frequency_eV": 3.35, "rms_fermi_velocity_1e5_m_per_s": 6.07, "resistivity_times_mean_free_path_1e-16_ohm_m2": 27.0, "lowest_plasma_frequency_eV": 0.84, "highest_plasma_frequency_eV": 5.67, "resistivity_times_mean_free_path_along_best_axis_1e-16_ohm_m2": 9.48, "resistivity_times_mean_free_path_along_worst_axis_1e-16_ohm_m2": 406}, "structure": {"cell": {"a": 3.498, "b": 12.152, "c": 7.069}, "sites": [["Hf", "2a", 0, 0, 0], ["Hf", "4d", 0, 0.1965, 0.4033], ["Ni", "2a", 0, 0, 0.602], ["Pt", "4e", 0.5, 0.169, 0.0987], ["Ga", "2b", 0.5, 0, 0.3538], ["Al", "4e", 0.5, 0.1219, 0.7262]], "relaxed_in": "r²SCAN", "starting_structure": "a calculated one from the Open Quantum Materials Database"}, "ground_state": {"method": "r²SCAN", "program": "dft", "energy_above_hull_meV_per_atom": 17, "magnetic_order": "none"}, "notes_on_the_results": {"notes": ["The plasma frequency is 5.67 eV along a, 0.93 along c and 0.84 along b, with a root mean square of 3.35. On their own k-mesh, these sums have 0.19 states per eV and atom at the Fermi level.", "The resistivity times λ is 9.48 × 10⁻¹⁶ Ω m² along a, 316 along c and 406 along b, with a harmonic mean of 27.0.", "Its free electrons move almost only along one direction. Such a metal often opens a gap by a Peierls distortion, which needs a larger cell or less symmetry than the relaxation allows."]}, "run_times": {"this_property": ["r²SCAN single point with band energies (9 atoms, 288 k-points, bands at 92 k-points): 35 s on 4 vCPUs (AMD EPYC).", "r²SCAN single point with band energies, 4 runs (9 atoms, 288 k-points): from 17 s (bands at 228 k-points) to 33 s (bands at 580 k-points) on 16 vCPUs (AMD EPYC), summing to 1.7 min.", "BoltzTraP2, band interpolation and Boltzmann transport, 3 runs (9 atoms, 5 bands): from 6 s (92 irreducible k-points) to 8 s (580 irreducible k-points) on 4 vCPUs (Intel Xeon), summing to 21 s.", "Together these used 31 vCPU-minutes."]}}